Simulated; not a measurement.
{"step": "Ta(N(CH3)2)4N* → Ta(N(CH3)2)3N* + N(CH3)2*", "face": "ε-TaN(10-11)", "about": "Part of a network of reactions for the thermal atomic layer deposition of TaN on itself. The slab was cut from the crystal at rev-vdW-DF2's lattice (a = 5.210, c = 2.913 Å), and is 9.2 Å thick, with its lowest 58% of atoms held and N outermost. In rev-vdW-DF2 it had the lowest surface energy of 12 endings with the film's own formula, of 4 low-index faces that aren't polar, each in its smallest cell. In rev-vdW-DF2's tests of this slab with Cl, CO and an adatom, a finer k-mesh than the energies' moved an energy of adsorption by up to 0.02 eV (0.7%), a wider cell (where the site was the same) by 0.006 eV (0.3%), and more held layers by 0.03 eV (1.1%), where the percentages are of those energies' mean size. Vibrations are taken on a rigid slab, so by the reduced mass the stretch of a bond to one of its N, other than H's, can be a quarter or more too low. The film is taken to be this form of the crystal, though it may grow in another, or be amorphous.", "method": "Plane-wave PAW DFT in our DFT code. rev-vdW-DF2 made the structures and vibrations, from starts that learned potentials proposed, and r²SCAN+rVV10, optB88-vdW and RPBE are single points on those structures. optB88-vdW is close kin to rev-vdW-DF2, so their agreement shows little, and RPBE has no dispersion, so it binds large fragments too weakly. A star marks what is adsorbed. Each fragment is alone in its cell on a clean face, where a film that grows is crowded and rough. Energies are electronic, with no zero-point energy unless they say so. The slab is Ta84N84, with its lowest 98 atoms held, in a cell of 1.96 nm² by 27.5 Å, with a dipole correction. Its k-mesh is 2×2 shifted for structures and 2×2 shifted for energies, which are extrapolated from a Gaussian smearing of 0.2 eV. Each energy had a search for lower electronic states. rev-vdW-DF2's also tested for a magnet, and the other methods have spin only where it found one. Wavenumbers are with the slab held still, so by the reduced mass the stretch of a bond to one of its atoms is too low, by up to about half where that atom is much the lighter. Reactants and products are each at their lowest found, and apart, from runs that aren't among those timed here. Atoms count as bonded within 1.22 times the sum of their covalent radii plus 0.1 Å, and hollows of different stacking aren't told apart.", "search": "The learned potential PET-MAD began 18 scans and 40 guesses with the bonds half made, and refined the lowest, which it also tried at 24 other places. Another learned potential climbed from 32 copies of the lowest tops. DFT tried 2 of the lowest paths, and a lower one may exist. Moves between sites and conformers are taken to be faster than the step. One calculator jumped between all these structures, which is the likely cause of any warning on its trajectory's energy.", "known_errors": ["Against 15 barriers of small molecules on Ru, Rh, Ir and NiAl, derived from measurements (three are those of functionals that match molecular beams, one of them RPBE), the mean absolute error was 0.41 eV (46% of the mean size) in rev-vdW-DF2, 0.50 (55%) in r²SCAN+rVV10, 0.35 (39%) in optB88-vdW and 0.16 (18%) in RPBE. On average rev-vdW-DF2 put the 7 from the gas 0.56 eV (77%) too low, the 5 splittings on the surface 0.29 eV (31%) too low and the 3 recombinations 0.28 eV (22%) too high. In rev-vdW-DF2, 29 differences between them of over 0.2 eV (0.87 on average) were 58% off, and 86% had the right sign. So rev-vdW-DF2 missed our pass mark (0.2 eV and 25%, with differences under 50% off and 85% right in sign). RPBE met it. Trends between faces are barely tested. No measured case had a halogen, a precursor or a large ligand, or was on Mo or a silicide.", "In all 26 whole reactions that were checked against tabulated enthalpies (of metal halides, carbonyls and RuO₄), all four methods put the way from the gaseous precursor to the film too far uphill, by a mean 1.6 to 1.9 eV a molecule (47% to 57% of the mean size). Their spread doesn't show this error, and how it's shared among the steps is unknown.", "A random 162 steps were searched again on PET-MAD alone, about three times as hard and from another seed. In rev-vdW-DF2 its top was over 0.1 eV lower (about 14% of a typical barrier) in 24, and that much higher in 11. Only 10 of the lower ones were converged saddles that lead to the products, and those were at most 0.5 eV lower.", "As a test of the program alone, VASP made r²SCAN+rVV10 single points on the same structures for 1099 steps of smaller fragments without spin. Its barriers differed from our DFT code's by a mean 0.004 eV (0.6% of their mean size), and by at most 0.03."], "outcome": "On the lowest proposed path DFT found no saddle, and its start relaxed straight to the products. The top is no stationary point: DFT relaxed it with its reacting coordinates held where PET-MAD's path was highest, and with springs on any other bond within the adsorbate that was about to part.", "top_above_the_reactants_eV": {"rev-vdW-DF2": 0.03, "r²SCAN+rVV10": 0.08, "optB88-vdW": -0.06, "RPBE": -0.25, "range": "0.33 eV, 314% of their mean size (0.14 eV without RPBE)"}, "reaction_energy_eV": {"rev-vdW-DF2": -1.79, "r²SCAN+rVV10": -1.77, "optB88-vdW": -1.85, "RPBE": -2.38, "range": "0.61 eV, 31% of their mean size (0.08 eV without RPBE)", "signs": "agree"}, "rates": {"about": "By transition-state theory, at kT/h over the highest in free energy of the top and the two sides, with no tunnelling, diffusion or count of equivalent paths. Where two fragments meet, a constant is per site, and is to be multiplied by both coverages. The adsorbate's atoms vibrate harmonically on a rigid slab, with imaginary modes and those under 50 cm⁻¹ raised to that, which understates the entropy of what is loosely bound.", "°C": [200, 300, 400], "forward": {"rev-vdW-DF2_zero_point_change_to_the_top_eV": -0.04, "rev-vdW-DF2_prefactor_over_the_top_at_300_°C_per_s": "1.4e+13", "log10_rate_constant_per_s": {"rev-vdW-DF2": [13.0, 13.1, 13.1], "r²SCAN+rVV10": [12.7, 12.9, 12.9], "optB88-vdW": [13.0, 13.1, 13.1], "RPBE": [13.0, 13.1, 13.1], "range": [0.3, 0.2, 0.2], "range_without_RPBE": [0.3, 0.2, 0.2]}}, "backward": {"rev-vdW-DF2_zero_point_change_to_the_top_eV": 0.03, "rev-vdW-DF2_prefactor_over_the_top_at_300_°C_per_s": "1.1e+11", "log10_rate_constant_per_s": {"rev-vdW-DF2": [-8.9, -5.5, -3.0], "r²SCAN+rVV10": [-8.9, -5.5, -3.1], "optB88-vdW": [-9.5, -6.0, -3.5], "RPBE": [-15.1, -10.6, -7.4], "range": [6.2, 5.1, 4.4], "range_without_RPBE": [0.6, 0.5, 0.5]}}}, "in_rev-vdW-DF2": {"apart": {"Ta(N(CH3)2)4N*": "Ta to 1 N and 2 Ta; N to 1 Ta (×2); N to 2 Ta", "Ta(N(CH3)2)3N*": "Ta to 1 N and 2 Ta; H to 1 Ta; N to 1 Ta; N to 2 Ta", "N(CH3)2*": "N to 1 Ta"}, "along_the_path": {"top": {"eV_against_the_top_on_the_structures_mesh": 0.0, "parting_Ta1–N15_Å": 2.88, "bonded": "Ta to 1 N and 2 Ta; N to 1 Ta; N to 2 Ta"}, "after": {"eV_against_the_top_on_the_structures_mesh": -0.33, "parting_Ta1–N15_Å": 4.17, "bonded": "Ta to 1 N and 1 Ta; N to 1 Ta; N to 2 Ta"}}, "at_the_top": {"bonds_to_the_slab_Å": {"Ta1–N(s)": [2.12], "Ta1–Ta(s)": [3.11, 3.42], "N15–Ta(s)": [2.07], "N38–Ta(s)": [2.02, 2.14]}, "own_bonds_Å": {"Ta1–N6": 2.03, "C2–N6": 1.46, "N6–C7": 1.46, "C11–N15": 1.47, "N15–C16": 1.48, "Ta1–N24": 2.08, "C20–N24": 1.46, "N24–C25": 1.45, "Ta1–N33": 2.02, "C29–N33": 1.46, "N33–C34": 1.44, "Ta1–N38": 2.07}, "bader_charge_e": -1.0, "bader_charges_e": {"Ta1": 2.51, "C2": 0.34, "N6": -1.13, "C7": 0.33, "C11": 0.33, "N15": -1.16, "C16": 0.3, "C20": 0.33, "N24": -1.12, "C25": 0.33, "C29": 0.34, "N33": -1.11, "C34": 0.29, "N38": -1.5}, "work_function_eV": {"clean": 4.27, "with_it": 3.64}, "d_band_centre_of_the_bonded_atoms_when_clean_eV": 0.88, "largest_move_of_a_slab_atom_Å": 0.15, "wavenumbers_cm-1": "51i 52 67 71 83 97 108 116 123 129 136 157 165 171 189 192 202 204 227 240 253 256 261 271 281 295 298 301 312 320 322 330 338 346 370 390 457 507 513 524 532 667 908 930 939 955 1017 1024 1026 1031 1048 1059 1061 1063 1087 1097 1103 1111 1115 1116 1118 1141 1206 1213 1217 1230 1334 1374 1377 1378 1393 1401 1401 1405 1411 1414 1417 1419 1423 1424 1430 1433 1437 1440 1442 1448 1452 1459 1461 1470 2623 2788 2813 2854 2862 2869 2873 2876 2887 2889 2890 2897 2898 2902 2907 2942 2953 2967 2986 3016 3020 3032 3040 3060", "structure_Å": "Ta1 0.00 0.00 1.84; C2 -0.85 -1.08 4.64; H3 -1.44 -1.99 4.85; H4 -1.03 -0.39 5.48; H5 0.21 -1.35 4.64; N6 -1.24 -0.47 3.38; C7 -2.70 -0.30 3.38; H8 -3.01 0.28 4.27; H9 -3.04 0.22 2.49; H10 -3.21 -1.28 3.43; C11 -1.35 -3.27 2.03; H12 -2.14 -2.62 1.63; H13 -1.58 -4.31 1.74; H14 -1.40 -3.20 3.13; N15 -0.03 -2.87 1.55; C16 0.99 -3.48 2.42; H17 1.99 -3.40 1.98; H18 0.77 -4.55 2.56; H19 1.00 -2.99 3.42; C20 2.02 0.34 4.14; H21 1.14 0.91 4.46; H22 2.89 1.02 4.08; H23 2.26 -0.39 4.94; N24 1.79 -0.33 2.86; C25 3.02 -0.97 2.46; H26 3.83 -0.22 2.32; H27 2.91 -1.54 1.53; H28 3.39 -1.68 3.23; C29 -0.73 2.82 2.86; H30 -0.47 3.00 3.93; H31 -1.72 2.36 2.81; H32 -0.79 3.80 2.36; N33 0.27 1.97 2.22; C34 1.52 2.65 2.06; H35 2.30 1.97 1.64; H36 1.38 3.58 1.43; H37 1.94 3.04 3.01; N38 -1.59 0.35 0.57; Ta(s) -0.43 0.24 -1.23; Ta(s) 0.48 -2.51 -0.43; N(s) 1.04 -0.57 0.09; Ta(s) -3.10 1.21 -0.47"}}, "notes": ["Whatever has over nine atoms other than H is in a wider cell than the rest. Each energy is taken against its own cell's clean slab.", "In optB88-vdW, RPBE the top lies below the reactants or the products, so the barrier is only the rise to the higher of those."], "run_times": ["a search for a fragment's poses with the learned potential PET-MAD (206 atoms): 2,813 s on 16 vCPUs (Intel Xeon).", "a search for a step's saddles with the learned potential PET-MAD (206 atoms): 2,035 s on 16 vCPUs (AMD EPYC).", "rev-vdW-DF2 search for a saddle and its ends in our DFT code, with the learned potential PET-MAD choosing the steps, 2 runs (206 atoms): 944 to 17,724 s each on 16 vCPUs (AMD EPYC, Intel Xeon).", "rev-vdW-DF2 relaxation of a slab in our DFT code (168 atoms): 202 s on 16 vCPUs (Intel Xeon).", "a run of our DFT code that needed more memory, 2 runs (168 to 206 atoms): 312 to 633 s each on 16 vCPUs (AMD EPYC, Intel Xeon).", "rev-vdW-DF2 single point on a slab in our DFT code, with a search for lower electronic states, 2 runs (168 to 206 atoms): 543 to 890 s each on 32 vCPUs (AMD EPYC).", "r²SCAN+rVV10 single point on a slab in our DFT code, with a search for lower electronic states, 2 runs (168 to 206 atoms): 1,000 to 1,054 s each on 16 vCPUs (Intel Xeon).", "optB88-vdW single point on a slab in our DFT code, with a search for lower electronic states, 2 runs (168 to 206 atoms): 176 to 496 s each on 16 vCPUs (AMD EPYC, Intel Xeon).", "RPBE single point on a slab in our DFT code, with a search for lower electronic states, 2 runs (168 to 206 atoms): 311 to 431 s each on 16 vCPUs (Intel Xeon).", "rev-vdW-DF2 single point on a slab in our DFT code, with a search for lower electronic states (168 atoms): 192 s on 16 vCPUs (AMD EPYC).", "searches for saddles and their ends with a learned potential, and not DFT (206 atoms): 20 s on one shared H100.", "rev-vdW-DF2 force constants of an adsorbate by finite differences in our DFT code, 7 runs (206 atoms): 2,498 to 7,265 s each on 16 vCPUs (AMD EPYC, Intel Xeon)."]}